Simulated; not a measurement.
{"formula": "Mg3CdTe4", "space_group": "P-43m", "property": "a dopant's or impurity's charge states, levels and formation energy", "of": {"defect": "Si on Mg's site"}, "series": ["Guests on Mg's site in Mg3CdTe4 (P-43m)", "Si on Mg's site in different crystals"], "results": {"r²SCAN+rVV10": {"method": {"name": "r²SCAN+rVV10 supercell at one k-point, searched from several starting structures in PBEsol, corrected for its size, and set against HSE06's band edges, with the energies of the states that are stable or nearly so from a larger supercell of 96 atoms", "program": "VASP 6.6.1 for the supercells and the alignment of the band edges, and our DFT code for the host's permittivities, gap in HSE06 and competing phases, with our own scripts for the search, the relaxations and the size correction", "known_error": "As it's run here, against 16 measured levels of s and p elements on a site (12 in Si or Ge), this method was 0.09 eV off on average, or 7% of the gap (34% at worst), where guessing mid-gap is 31% off. That passed our mark. It gave no value for 2 more. The tests of the method as it's run here weren't blind: the calculation, and our rules for which values count, were refined after results on those cases had been seen, though nothing was fitted to them. Formation energies were checked only for 8 interstitial 3d metals in Si, and were 0.43 eV (16%) from measured ones on average, and mostly too low.", "formation_energies": "They are VASP's, all lowered by 0.03 eV, which is our DFT code's difference from it on single points at a charge of +1, each with its own elements. That is because VASP's PAW files here are lighter."}, "values": {"host_band_gap_in_HSE06_eV": 2.75, "stable_charges": [2, 1, 0, -1], "transition_levels": [{"charges": "+2/+1", "above_valence_band_eV": 1.21, "below_conduction_band_eV": 1.55}, {"charges": "+1/0", "above_valence_band_eV": 1.54, "below_conduction_band_eV": 1.21}, {"charges": "0/-1", "above_valence_band_eV": 2.72, "below_conduction_band_eV": 0.03}], "formation_energy_with_fermi_level_at_valence_band_top_eV": {"+2": -0.87, "+1": 0.34, "0": 1.88, "-1": 4.6, "-2": 7.45}, "formation_energy_with_fermi_level_in_mid_gap_eV": 1.71, "growth_for_these_energies": {"favours_the_defect": "most", "chemical_potentials_from_elements_at_0_K_eV": {"Si": 0.0, "Mg": -1.85}, "in_equilibrium_with": ["elemental Si", "solid Mg₃Si₂Te₆ (structure from our own calculations)", "solid MgTe from the Materials Project"]}, "unpaired_electrons": {"+2": 0, "+1": 1, "0": 0, "-1": 1}, "further_charges_may_be_stable": true}, "bader_charges": {"method": "Bader's partition of r²SCAN+rVV10's density in our DFT code, on VASP's structures and spins, in units of e. They are usually much smaller than formal charges.", "by_the_cell's_charge": {"+2": {"guest": 0.9, "atom_that_it_replaces": 1.6, "nearest_neighbours": [{"element": "Te", "count": 4, "mean_charge": -0.89, "in_the_perfect_crystal": -1.36}]}, "+1": {"guest": 0.6, "atom_that_it_replaces": 1.6, "nearest_neighbours": [{"element": "Te", "count": 4, "mean_charge": -0.96, "in_the_perfect_crystal": -1.36}]}, "0": {"guest": 0.5, "atom_that_it_replaces": 1.6, "nearest_neighbours": [{"element": "Te", "count": 4, "mean_charge": -1.08, "in_the_perfect_crystal": -1.36}]}, "−1": {"guest": 0.06, "atom_that_it_replaces": 1.6, "nearest_neighbours": [{"element": "Mg", "count": 2, "mean_charge": 1.61, "in_the_perfect_crystal": 1.6}, {"element": "Te", "count": 3, "mean_charge": -1.1, "in_the_perfect_crystal": -1.36}]}}}, "second_code": {"method": "Our DFT code repeated the stable states in r²SCAN+rVV10 as single points on VASP's structures and spins, with its own PAW files and its own energies of the elements. It then searched each for a lower electronic state, with the spin free and the atoms held. The structures, the band edges, any change in a larger supercell and any hydrogen-like estimate are taken from the first calculation, so those aren't checked.", "levels_above_valence_band": {"(+2/+1)": {"VASP_eV": 1.21, "dft_eV": 1.23, "difference_as_percent_of_the_gap": 0.7}, "(+1/0)": {"VASP_eV": 1.54, "dft_eV": 1.55, "difference_as_percent_of_the_gap": 0.5}, "(0/−1)": {"VASP_eV": 2.72, "dft_eV": 2.73, "difference_as_percent_of_the_gap": 0.1}}, "formation_energy_from_the_elements_in_mid_gap": {"VASP_eV": 3.59, "dft_eV": 3.56, "difference_as_percent": -0.8}, "search_by_charge": {"+2": "It found no state more than 0.05 eV lower.", "+1": "It found no state more than 0.05 eV lower.", "0": "It found no state more than 0.05 eV lower.", "−1": "It found no state more than 0.05 eV lower."}}, "g0w0": {"method": "Our DFT code ran G₀W₀ from r²SCAN, without spin–orbit coupling, on the host's own cell, with a k-mesh of 3×3×3, and on the defect's closed shells, with the supercell's 48 sites and one k-point. A closed shell's quasiparticle gives the level with the atoms held, and our own code corrects that for the cell's size, taking its charge as a point. VASP's energy of the relaxation that follows is added where an electron leaves, and subtracted where one arrives. A level that takes several electrons at once is the mean of its steps. These levels weren't converged in the cell's size or checked against measurements, and a d or f level can depend strongly on the functional from which G₀W₀ starts.", "host's_gap_eV": 3.29, "levels": {"(+2/+1)": {"r²SCAN+rVV10's_level_as_percent_of_HSE06's_gap": 44, "G₀W₀'s_level_above_its_valence_band_eV": 1.55, "as_percent_of_its_gap": 47, "steps": [{"from_charge": 2, "to_charge": 1, "G₀W₀'s_level_with_the_atoms_held_eV": 2.0, "r²SCAN+rVV10's_relaxation_energy_eV": 0.44, "change_in_a_larger_supercell_eV": -0.01}]}, "(+1/0)": {"r²SCAN+rVV10's_level_as_percent_of_HSE06's_gap": 56, "G₀W₀'s_level_above_its_valence_band_eV": 1.75, "as_percent_of_its_gap": 53, "steps": [{"from_charge": 0, "to_charge": 1, "G₀W₀'s_level_with_the_atoms_held_eV": 1.43, "r²SCAN+rVV10's_relaxation_energy_eV": 0.34, "change_in_a_larger_supercell_eV": -0.01}]}, "(0/−1)": {"r²SCAN+rVV10's_level_as_percent_of_HSE06's_gap": 99, "G₀W₀'s_level_above_its_valence_band_eV": 3.21, "as_percent_of_its_gap": 98, "steps": [{"from_charge": 0, "to_charge": -1, "G₀W₀'s_level_with_the_atoms_held_eV": 3.92, "r²SCAN+rVV10's_relaxation_energy_eV": 0.73, "change_in_a_larger_supercell_eV": 0.02}]}}}}, "HSE06": {"method": {"name": "HSE06 supercell at one k-point, with the atoms relaxed from where r²SCAN+rVV10 left them after a search in PBEsol, and corrected for its size, with r²SCAN+rVV10's changes of energy in a larger supercell of 96 atoms", "program": "Our DFT code, after the semilocal runs in VASP 6.6.1, with our own scripts for the search, the relaxations and the size correction", "known_error": "As it's run here, against 18 measured levels of s and p elements on a site (13 in Si or Ge), this method was 0.08 eV off on average, or 9% of the gap (36% at worst), and mostly too high, where guessing mid-gap is 32% off. That passed our mark. The tests of the method as it's run here weren't blind: the calculation, and our rules for which values count, were refined after results on those cases had been seen, though nothing was fitted to them."}, "values": {"host_band_gap_eV": 2.75, "stable_charges": [2, 1, 0], "transition_levels": [{"charges": "+2/+1", "above_valence_band_eV": 1.29, "below_conduction_band_eV": 1.46}, {"charges": "+1/0", "above_valence_band_eV": 1.5, "below_conduction_band_eV": 1.26}], "capture_of_a_carrier": {"charge_before": 2, "captures": "electron", "zero_phonon_line_eV": 1.46, "relaxation_energy_eV": 0.46, "mean_phonon_energy_meV": 20, "huang_rhys_factor": 23.1, "classical_barrier_to_nonradiative_capture_eV": 0.54, "emission_peak_if_radiative_eV": 1.0, "emission_width_at_300_K_eV": 0.37}, "further_charges_may_be_stable": true}}, "DD-RSH-CAM": {"method": {"name": "DD-RSH-CAM supercell at one k-point, with the atoms relaxed from where r²SCAN+rVV10 left them after a search in PBEsol, and corrected for its size, with r²SCAN+rVV10's changes of energy in a larger supercell of 96 atoms", "program": "Our DFT code, after the semilocal runs in VASP 6.6.1, with our own scripts for the search, the relaxations and the size correction", "known_error": "As it's run here, against 16 measured levels of s and p elements on a site (13 in Si or Ge), this method was 0.10 eV off on average, or 10% of the gap (42% at worst), and mostly too high, where guessing mid-gap is 31% off. That passed our mark. It gave no value for 2 more. The tests of the method as it's run here weren't blind: the calculation, and our rules for which values count, were refined after results on those cases had been seen, though nothing was fitted to them."}, "values": {"host_band_gap_eV": 3.36, "stable_charges": [2, 1, 0, -1, -2], "further_charges_may_be_stable": true, "transition_levels": [{"charges": "+2/+1", "above_valence_band_eV": 1.61, "below_conduction_band_eV": 1.75}, {"charges": "+1/0", "above_valence_band_eV": 1.81, "below_conduction_band_eV": 1.55}, {"charges": "0/-1", "above_valence_band_eV": 3.14, "below_conduction_band_eV": 0.21}, {"charges": "-1/-2", "above_valence_band_eV": 3.21, "below_conduction_band_eV": 0.14}], "capture_of_a_carrier": {"charge_before": 2, "captures": "electron", "zero_phonon_line_eV": 1.75, "relaxation_energy_eV": 0.48, "mean_phonon_energy_meV": 20, "huang_rhys_factor": 23.7, "classical_barrier_to_nonradiative_capture_eV": 0.84, "emission_peak_if_radiative_eV": 1.27, "emission_width_at_300_K_eV": 0.38}}}}, "formation_energy_from_the_elements_in_mid_gap": {"about": "The guest comes from its element at 0 K, and any atom that it replaces returns to its own, so no compound limits their chemical potentials. The Fermi level is in the middle of HSE06's gap, and each method has its own lowest charge there. The elements have r²SCAN's structures and magnetic orders in each method, but for weak moments and moves worth under 0.05 eV, and any change that r²SCAN found in a larger supercell is added in each. Unless it's noted otherwise, the r²SCAN and rev-vdW-DF2 values are VASP's, shifted by our DFT code's difference from it on single points in r²SCAN. The HSE06 value comes from the same code and supercells as its levels, with no dispersion forces. The rev-vdW-DF2 value comes from single points in VASP on r²SCAN's structures and spins, at each charge within 0.5 eV of the lowest in r²SCAN. HSE06's and rev-vdW-DF2's formation energies haven't been checked against measurements.", "r²SCAN+rVV10": {"program": "VASP, shifted towards our DFT code", "charge": 1, "energy_eV": 3.56}, "HSE06": {"program": "our DFT code", "charge": 1, "energy_eV": 3.55, "by_charge_with_fermi_level_at_valence_band_top_eV": {"+2": 0.88, "+1": 2.17, "0": 3.67}}, "rev-vdW-DF2": {"program": "VASP, shifted towards our DFT code", "charge": 1, "energy_eV": 3.18}, "agreement": {"on_the_sign": "they agree", "spread_eV": 0.38, "spread_as_percent_of_the_mean_size": 11}}, "explaining_quantities": {"about": "These are for the first supercell, and the charges that came out stable, except those whose energy is only an estimate. Each functional relaxes from the last one's structure, and stops once it's predicted to gain under 8 meV more (16 in r²SCAN, after its first step), so distances may be a few hundredths of an Å off its own minimum, or still the last one's. One k-point can split bonds that should be equal, by as much as 6% for a soft centre in a narrow gap, and so a splitting of that size doesn't show a real distortion. A guest's move off its site may be false too. Orbitals are Kohn–Sham ones at the supercell's one k-point, which misses the band edges, and count from that functional's own valence-band top with no correction for the cell's charge, so they aren't transition levels. The nearest atoms needn't all be bonded.", "host_band_edges_on_r²SCAN+rVV10's_structure_with_the_mean_potentials_aligned": {"r²SCAN+rVV10": {"valence_band_top_eV": 0.0, "conduction_band_bottom_eV": 2.4}, "HSE06": {"valence_band_top_eV": -0.29, "conduction_band_bottom_eV": 2.46}}, "host_static_permittivity_in_r²SCAN_principal_values": [7.9, 7.9, 7.9], "r²SCAN+rVV10": {"moments_and_shares": "within VASP's atomic spheres", "nearest_atoms_of_the_replaced_atom_Å": {"Te": [2.79, 2.78, 2.79, 2.79]}, "by_charge": {"+2": {"no_atom_moved_in_this_functional": true, "nearest_atoms_Å": {"Te": [2.56, 2.56, 2.56, 2.57]}, "guest_off_its_site_Å": 0.01, "largest_move_of_a_host_atom_Å": 0.23, "the_cell's_moment_μB": 0, "highest_filled_orbital": {"eV": -0.36, "percent_on_the_guest": 0}, "lowest_empty_orbital": {"eV": 1.65, "percent_on_the_guest": 31}}, "+1": {"no_atom_moved_in_this_functional": true, "nearest_atoms_Å": {"Te": [2.69, 2.69, 2.7, 2.7]}, "guest_off_its_site_Å": 0.01, "largest_move_of_a_host_atom_Å": 0.1, "the_cell's_moment_μB": 1, "moment_on_the_guest_μB": 0.17, "highest_filled_orbital": {"eV": 1.2, "percent_on_the_guest": 27}, "lowest_empty_orbital": {"eV": 1.66, "percent_on_the_guest": 29}}, "0": {"no_atom_moved_in_this_functional": true, "nearest_atoms_Å": {"Te": [2.82, 2.83, 2.84, 2.84]}, "guest_off_its_site_Å": 0.03, "largest_move_of_a_host_atom_Å": 0.07, "the_cell's_moment_μB": 0, "highest_filled_orbital": {"eV": 1.29, "percent_on_the_guest": 25}, "lowest_empty_orbital": {"eV": 2.94, "percent_on_the_guest": 17}}, "-1": {"nearest_atoms_Å": {"Te": [2.76, 2.79, 2.81], "Mg": [3.17, 3.18]}, "guest_off_its_site_Å": 1.43, "largest_move_of_a_host_atom_Å": 0.31, "the_cell's_moment_μB": 1, "moment_on_the_guest_μB": 0.22, "highest_filled_orbital": {"eV": 2.0, "percent_on_the_guest": 42}, "lowest_empty_orbital": {"eV": 2.99, "percent_on_the_guest": 17}}}}, "HSE06": {"moments_and_shares": "Hirshfeld's and Voronoi's, in our DFT code", "nearest_atoms_of_the_replaced_atom_Å": {"Te": [2.79, 2.78, 2.79, 2.79]}, "by_charge": {"+2": {"nearest_atoms_Å": {"Te": [2.55, 2.55, 2.55, 2.55]}, "guest_off_its_site_Å": 0.02, "largest_move_of_a_host_atom_Å": 0.25, "the_cell's_moment_μB": 0, "highest_filled_orbital": {"eV": -0.38, "percent_on_the_guest": 0}, "lowest_empty_orbital": {"eV": 2.19, "percent_on_the_guest": 20}}, "+1": {"no_atom_moved_in_this_functional": true, "nearest_atoms_Å": {"Te": [2.69, 2.69, 2.7, 2.7]}, "guest_off_its_site_Å": 0.01, "largest_move_of_a_host_atom_Å": 0.1, "the_cell's_moment_μB": 1, "moment_on_the_guest_μB": 0.18, "highest_filled_orbital": {"eV": 1.32, "percent_on_the_guest": 19}, "lowest_empty_orbital": {"eV": 2.04, "percent_on_the_guest": 20}}, "0": {"no_atom_moved_in_this_functional": true, "nearest_atoms_Å": {"Te": [2.82, 2.83, 2.84, 2.84]}, "guest_off_its_site_Å": 0.03, "largest_move_of_a_host_atom_Å": 0.07, "the_cell's_moment_μB": 0, "highest_filled_orbital": {"eV": 1.34, "percent_on_the_guest": 18}, "lowest_empty_orbital": {"eV": 3.38, "percent_on_the_guest": 21}}}}, "DD-RSH-CAM": {"moments_and_shares": "Hirshfeld's and Voronoi's, in our DFT code", "nearest_atoms_of_the_replaced_atom_Å": {"Te": [2.78, 2.78, 2.78, 2.78]}, "by_charge": {"+2": {"nearest_atoms_Å": {"Te": [2.54, 2.54, 2.54, 2.55]}, "guest_off_its_site_Å": 0.02, "largest_move_of_a_host_atom_Å": 0.25, "the_cell's_moment_μB": 0, "highest_filled_orbital": {"eV": -0.39, "percent_on_the_guest": 0}, "lowest_empty_orbital": {"eV": 2.75, "percent_on_the_guest": 19}}, "+1": {"no_atom_moved_in_this_functional": true, "nearest_atoms_Å": {"Te": [2.69, 2.69, 2.69, 2.69]}, "guest_off_its_site_Å": 0.01, "largest_move_of_a_host_atom_Å": 0.1, "the_cell's_moment_μB": 1, "moment_on_the_guest_μB": 0.17, "highest_filled_orbital": {"eV": 1.39, "percent_on_the_guest": 19}, "lowest_empty_orbital": {"eV": 2.58, "percent_on_the_guest": 20}}, "0": {"no_atom_moved_in_this_functional": true, "nearest_atoms_Å": {"Te": [2.82, 2.83, 2.83, 2.84]}, "guest_off_its_site_Å": 0.03, "largest_move_of_a_host_atom_Å": 0.07, "the_cell's_moment_μB": 0, "highest_filled_orbital": {"eV": 1.41, "percent_on_the_guest": 18}, "lowest_empty_orbital": {"eV": 3.98, "percent_on_the_guest": 23}}, "-1": {"nearest_atoms_Å": {"Te": [2.76, 2.79, 2.8], "Mg": [3.21, 3.23]}, "guest_off_its_site_Å": 1.4, "largest_move_of_a_host_atom_Å": 0.29, "the_cell's_moment_μB": 1, "moment_on_the_guest_μB": 0.48, "highest_filled_orbital": {"eV": 2.12, "percent_on_the_guest": 40}, "lowest_empty_orbital": {"eV": 3.94, "percent_on_the_guest": 34}}, "-2": {"nearest_atoms_Å": {"Cd": [2.61], "Te": [2.85, 2.88, 2.95]}, "guest_off_its_site_Å": 0.84, "largest_move_of_a_host_atom_Å": 1.65, "the_cell's_moment_μB": 0, "highest_filled_orbital": {"eV": 1.83, "percent_on_the_guest": 29}, "lowest_empty_orbital": {"eV": 4.25, "percent_on_the_guest": 4}}}}}, "structure": {"host": {"relaxed_in": "r²SCAN+rVV10", "relaxed_by": "our DFT code", "cell": {"a": 6.458}, "sites": [["Mg", "3c", 0, 0.5, 0.5], ["Cd", "1a", 0, 0, 0], ["Te", "4e", 0.2529, 0.2529, 0.2529]], "starting_structure": "an ordered model of a disordered alloy, made by putting other elements into a structure from the Materials Project or the Crystallography Open Database and relaxing it with the learned potential PET-OMat"}, "defect_in_r²SCAN+rVV10": {"supercell_vectors_Å": [[6.458, -6.458, 6.458], [6.458, -6.458, -6.458], [6.458, 12.917, 0.0]], "the_16_nearest_atoms_from_the_guest_by_charge_Å": {"+2": [["Te", -1.48, -1.47, 1.48], ["Te", 1.49, 1.48, 1.47], ["Te", -1.49, 1.49, -1.47], ["Te", 1.48, -1.48, -1.48], ["Mg", -3.22, -0.1, -3.21], ["Mg", 3.22, 0.1, -3.21], ["Mg", 3.22, -3.24, 0.09], ["Mg", 3.24, -0.08, 3.21], ["Mg", -3.25, 0.08, 3.21], ["Mg", -3.24, -3.22, -0.09], ["Mg", -3.23, 3.24, 0.08], ["Mg", 3.25, 3.23, -0.1], ["Cd", 0.13, 3.25, -3.24], ["Cd", -0.09, 3.26, 3.23], ["Cd", -0.13, -3.25, -3.24], ["Cd", 0.09, -3.27, 3.23]], "+1": [["Te", 1.57, 1.55, 1.55], ["Te", -1.56, -1.54, 1.55], ["Te", -1.57, 1.56, -1.55], ["Te", 1.57, -1.55, -1.55], ["Mg", -3.22, -0.05, -3.21], ["Mg", 3.22, 0.05, -3.21], ["Mg", 3.24, -0.04, 3.22], ["Mg", -3.23, -3.22, -0.04], ["Mg", 3.24, 3.22, -0.04], ["Mg", -3.24, 0.04, 3.22], ["Mg", 3.23, -3.23, 0.04], ["Mg", -3.23, 3.24, 0.04], ["Cd", 0.07, 3.24, -3.24], ["Cd", -0.06, -3.24, -3.24], ["Cd", -0.05, 3.25, 3.23], ["Cd", 0.06, -3.25, 3.23]], "0": [["Te", -1.64, 1.61, -1.63], ["Te", 1.64, -1.6, -1.66], ["Te", 1.64, 1.65, 1.62], ["Te", -1.68, -1.61, 1.62], ["Mg", 3.23, -3.21, -0.02], ["Cd", 0.0, -3.22, 3.23], ["Mg", 3.23, 0.02, 3.23], ["Mg", -3.23, 3.24, -0.02], ["Mg", -3.26, -3.22, 0.0], ["Mg", 3.22, 3.26, -0.01], ["Mg", 3.24, 0.02, -3.25], ["Mg", -3.25, 0.01, -3.25], ["Mg", -3.26, 0.02, 3.24], ["Cd", -0.02, 3.27, 3.24], ["Cd", 0.0, 3.26, -3.25], ["Cd", 0.0, -3.24, -3.28]], "-1": [["Te", -2.51, 0.81, -0.82], ["Te", 0.6, 0.92, 2.56], ["Te", 0.62, -2.59, -0.89], ["Mg", 2.09, -0.68, -2.28], ["Mg", 2.1, 2.29, 0.68], ["Cd", -1.05, 2.51, -2.54], ["Te", -2.39, -2.27, 2.2], ["Te", 3.93, 0.84, -0.85], ["Te", 0.61, 4.09, -0.85], ["Te", 0.63, 0.85, -4.12], ["Mg", 2.22, -0.79, 4.02], ["Mg", 2.22, -4.09, 0.78], ["Mg", -4.11, -0.86, -2.43], ["Mg", -4.11, 2.44, 0.82], ["Cd", -1.1, 2.58, 4.11], ["Te", 3.78, -2.32, 2.28]]}}}, "notes": {"on all the methods": ["Charges from +2 to −3 were calculated, in a supercell of 48 atoms whose images lie 11.2 Å apart. There, at one mean-value k-point, away from Γ, VASP relaxed 66 defect structures with PBEsol, and then, with r²SCAN+rVV10, the best at each charge that the defect held. A relaxation stops, often at its first step in the second functional, once it is predicted to gain under 4 meV more in the first or 8 meV in the second (16 after its first step), and that gain is counted. One that runs out of steps may have up to 50 meV left. The size correction (after Kumagai and Oba) uses a static permittivity of 7.9. Of the structures in PBEsol, 28 began from random distortions, at charges of +2, +1, 0, −1 and −2. Where PBEsol left other forms near the best there, the lowest few were relaxed in r²SCAN+rVV10 too. Last, eight in PBEsol began from the best structure of a nearby charge. That stage, with its finds carried to nearby charges, lowered the first supercell's own state by 0.51 eV at −2. Since the first supercell's size can decide between close structures, two more of them, at charges of 0 and −1, were relaxed in r²SCAN+rVV10 in a larger one too. No clearly lower state came of that.", "Only the nearest neighbours are listed, so longer bonds may be left out.", "Every value leaves out spin–orbit coupling, which in r²SCAN+rVV10 narrows the host's gap by 0.26 eV (11%).", "The host was relaxed with its symmetry kept. On a coarser k-mesh that both codes took, VASP's gap with the supercell's PAW files differs from our DFT code's in HSE06 by −0.081 eV (−3.0%), and in DD-RSH-CAM by −0.085 eV (−2.5%). The conduction-band bottom is set by our DFT code's gap, so depths below it from VASP's cells would change by as much against VASP's own.", "DD-RSH-CAM's share of exact exchange comes from the electronic permittivity in r²SCAN, and wasn't made self-consistent. Fitted to the screening in the random-phase approximation on r²SCAN's bands, its inverse range is 1.11 Å⁻¹.", "The search can still miss a lower structure. In 91 settled defects of a random sample, twelve further random starting structures at each charge that they held lowered the least energy at some Fermi level by over 0.1 eV in 11, in r²SCAN's first supercell. The median of those falls was 0.4 eV (17% of the gap), and the largest 1.9 eV. Counting unstable charges too, 27 of 424 states fell by over 0.1 eV. This record's values include no such further random structures.", "To scale any error here, 0.1 eV is 3.6% of this crystal's gap in HSE06. The tests and other runs of ours that the methods' notes cite mostly used earlier builds of the programs."], "on r²SCAN+rVV10": ["Aligned by the mean electrostatic potential, HSE06's valence-band top lies 0.29 eV below r²SCAN+rVV10's, and its conduction-band bottom 0.06 eV above r²SCAN+rVV10's, whose gap is 2.40 eV with the supercell's settings. Unless it is said below, a deep level stays put while those edges move, so its depth changes by that edge's shift.", "With r²SCAN+rVV10, VASP also relaxed the states that are stable or nearly so in a larger supercell, of 96 atoms whose images lie 15.8 Å apart, and corrected them likewise. That changed their energies by 0.00 eV at +2, −0.01 eV at +1, −0.02 eV at 0, −0.01 eV at −1 and +0.10 eV at −2. The results include those changes, while the structures and the relaxation that follows a capture are the first cell's. Any other charge takes the change of the nearest one that was repeated. Counting from the valence-band top, the first cell alone gave (+2/+1) at 1.22 eV; (+1/0) at 1.55 eV; (0/−1) at 2.71 eV; (−1/−2) at 2.74 eV.", "At a charge of +2, it has 4 Te at 2.56 Å, where Mg had 4 Te at 2.79 Å. At a charge of +1, with one unpaired electron and 89% of the atoms' spin on one Si and four Te, it has 4 Te at 2.69 Å, where Mg had 4 Te at 2.79 Å. At a charge of 0, it has 4 Te at 2.83 Å, where Mg had 4 Te at 2.79 Å. At a charge of −1, with one unpaired electron and 56% of the atoms' spin on one Si, it has 3 Te at 2.76 to 2.81 Å and 2 Mg at 3.18 Å, where Mg had 4 Te at 2.79 Å (of which 1 Te is now 3.96 Å away), and lies 1.4 Å off the site.", "At a charge of −2 it or the atoms near it can rearrange, but the best such structure that was found misses being stable by 0.10 eV where it comes nearest: it has 1 Cd at 2.59 Å and 3 Te at 2.87 to 2.95 Å, where Mg had 4 Te at 2.79 Å (of which 1 Te is now 3.38 Å away), and lies 0.8 Å off the site, and one Cd atom has moved 1.7 Å towards the defect's site.", "These energies put the crystal 1 meV per atom above its competing phases of other formulas, which is within the functional's error, so it is taken as level with them, which narrows the chemical potentials' range or fixes them.", "The atoms then move, by 4.1 amu^½ Å in mass-weighted distance, and give 0.34 eV to phonons, so the emission peaks at 1.20 eV. Of that relaxation, 0.08 eV is the correction for the cell's size, mostly for the ions' polarisation beyond it. The motion and its forces are only those within the cell. By the forces that set off that motion, the phonons' mean energy is 19 meV, and so the Huang–Rhys factor is 18. That makes the band 0.19 eV wide at half its height in the cold, and 0.32 eV at 300 K. The two states' parabolas cross 1.1 eV up, which is the classical barrier to capture without light. Any error in HSE06's gap passes into these energies. Stiff modes rule the phonons' mean energy, so the Huang–Rhys factor is a lower bound. In our tests of an earlier version of this method in GaN, emission peaks were 0.15 to 0.9 eV too low, or 4 to 26% of its gap.", "With the Fermi level at the valence-band top, the formation energy is 11.38 eV at a charge of −3. By these runs that charge is never stable, and in a larger cell the defect may not keep it.", "With the Fermi level less than 0.44 eV above the valence-band top its energy is below zero, so it would form until it had pushed the Fermi level back.", "The level (0/−1) lies inside r²SCAN's own conduction band, and would leave the gap if it moved with that edge to HSE06's. The level (0/−1) lies so near the conduction-band bottom that the charge −1 may not be stable. HSE06 often makes so wide a gap too narrow, by a few tenths of an eV or, in the widest, by over 2 eV, so levels may lie further from one edge or both than is given, and one just inside the true gap may be missed. The edges' error also passes into the formation energies of charged states, and of those with a shallow or localised carrier.", "The search was cut short on the side of more negative charges, so one that isn't counted may be stable near the conduction band.", "The chemical potentials rest on energies at 0 K in r²SCAN+rVV10, by our DFT code, of the elements, the host and any competing phases, each relaxed within its symmetry and searched for lower magnetic states in small cells. Those phases were picked from lists of known and predicted crystals by earlier calculations and learned potentials' estimates, so one may have been missed. Unmeasured cells that seem to be only the host with a little of the guest weren't counted.", "The potentials depend on a compound of which our lists have no measured structure. If it isn't really so stable, the defect would usually cost less."], "on HSE06": ["Our DFT code then relaxed the perfect cell and six of the defect's structures in HSE06, on the same lattice but without dispersion forces. The perfect cell's atoms hardly moved. The valence-band top and the gap of 2.75 eV are HSE06's by our DFT code for the crystal's own cell, whose atoms were relaxed likewise, but on a k-mesh and with its symmetry kept. That hardly changed the gap.", "At each structure's end our DFT code searched for a lower electronic state, with the net spin free. The atoms were held in that search, so it can miss a state that is lower only once they have moved. For the states that count it found none more than 0.03 eV lower.", "With r²SCAN+rVV10, VASP also relaxed the states that are stable or nearly so in a larger supercell, of 96 atoms whose images lie 15.8 Å apart, and corrected them likewise. That changed their energies by 0.00 eV at +2, −0.01 eV at +1, −0.02 eV at 0, −0.01 eV at −1 and +0.10 eV at −2. HSE06 wasn't run in that cell, and its energies at those charges are given the same changes. Any other charge takes the change of the nearest one that was repeated.", "As the Fermi level rises through the gap, the defect's charge goes from +2 to +1, then 0. (+2/+1) lies 1.29 eV above the valence-band top and 1.46 eV below the conduction-band bottom. (+1/0) lies 1.50 eV above the valence-band top and 1.26 eV below the conduction-band bottom. No negative state was found to be stable in the gap (though the crossing (0/−1) lies only 0.05 eV inside the conduction band).", "At a charge of +2, it has 4 Te at 2.55 Å, where Mg had 4 Te at 2.79 Å. At a charge of +1, with one unpaired electron and 79% of the atoms' spin on one Si and four Te, it has 4 Te at 2.69 Å, where Mg had 4 Te at 2.79 Å. At a charge of 0, it has 4 Te at 2.83 Å, where Mg had 4 Te at 2.79 Å.", "At a charge of −2 it can rearrange, but the best such structure that was found misses being stable by 0.11 eV where it comes nearest: it has 1 Cd at 2.59 Å and 3 Te at 2.86 to 2.94 Å, where Mg had 4 Te at 2.79 Å (of which 1 Te is now 3.42 Å away), and lies 0.8 Å off the site, and one Cd atom has moved 1.7 Å towards the defect's site.", "The defect's own relaxation in HSE06 gained 0.01 eV at +2, 0.00 eV at +1, 0.00 eV at 0, 0.01 eV at −1, 0.01 eV at −2 and 0.01 eV at −3.", "At a charge of +2 the defect can capture an electron from the conduction-band bottom, which frees 1.46 eV. The atoms then move, by 3.8 amu^½ Å in mass-weighted distance, and give 0.46 eV to phonons, so the emission peaks at 1.00 eV. Of that relaxation, 0.08 eV is the correction for the cell's size, mostly for the ions' polarisation beyond it. The motion and its forces are only those within the cell. By the forces that set off that motion, the phonons' mean energy is 20 meV, and so the Huang–Rhys factor is 23. That makes the band 0.23 eV wide at half its height in the cold, and 0.37 eV at 300 K. The two states' parabolas cross 0.54 eV up, which is the classical barrier to capture without light. Any error in HSE06's gap passes into these energies. Stiff modes rule the phonons' mean energy, so the Huang–Rhys factor is a lower bound. This hybrid's light, as it's calculated here, wasn't checked against measurement.", "The charge +1 is stable by only 0.10 eV, which is within this method's error, so it may not be stable at all. HSE06 often makes so wide a gap too narrow, by a few tenths of an eV or, in the widest, by over 2 eV, so levels may lie further from one edge or both than is given, and one just inside the true gap may be missed.", "The search was cut short on the side of more negative charges, so one that isn't counted may be stable near the conduction band."], "on DD-RSH-CAM": ["Our DFT code then relaxed the perfect cell and six of the defect's structures in DD-RSH-CAM, on the same lattice but without dispersion forces. The perfect cell's atoms moved by up to 0.01 Å, which gained 0.00 eV, and the defect's structures were given the same moves beforehand. The valence-band top and the gap of 3.36 eV are DD-RSH-CAM's by our DFT code for the crystal's own cell, whose atoms were relaxed likewise, but on a k-mesh and with its symmetry kept. That narrowed the gap by 0.01 eV. DD-RSH-CAM's share of exact exchange falls from 100% at short range to 18% at long range, which is the inverse of the crystal's electronic permittivity, and is half way between at 0.4 Å.", "At each structure's end our DFT code searched for a lower electronic state, with the net spin free. The atoms were held in that search, so it can miss a state that is lower only once they have moved. For the states that count it found none more than 0.03 eV lower.", "With r²SCAN+rVV10, VASP also relaxed the states that are stable or nearly so in a larger supercell, of 96 atoms whose images lie 15.8 Å apart, and corrected them likewise. That changed their energies by 0.00 eV at +2, −0.01 eV at +1, −0.02 eV at 0, −0.01 eV at −1 and +0.10 eV at −2. DD-RSH-CAM wasn't run in that cell, and its energies at those charges are given the same changes. Any other charge takes the change of the nearest one that was repeated.", "As the Fermi level rises through the gap, the defect's charge goes from +2 to +1, then 0, then −1, then −2. (+2/+1) lies 1.61 eV above the valence-band top and 1.75 eV below the conduction-band bottom. (+1/0) lies 1.81 eV above the valence-band top and 1.55 eV below the conduction-band bottom. (0/−1) lies 3.14 eV above the valence-band top and 0.21 eV below the conduction-band bottom. (−1/−2) lies 3.21 eV above the valence-band top and 0.14 eV below the conduction-band bottom.", "At a charge of +2, it has 4 Te at 2.54 Å, where Mg had 4 Te at 2.78 Å. At a charge of +1, with one unpaired electron and 79% of the atoms' spin on one Si and four Te, it has 4 Te at 2.69 Å, where Mg had 4 Te at 2.78 Å. At a charge of 0, it has 4 Te at 2.83 Å, where Mg had 4 Te at 2.78 Å. At a charge of −1, with one unpaired electron and 48% of the atoms' spin on one Si, it has 3 Te at 2.76 to 2.80 Å and 2 Mg at 3.21 to 3.23 Å, where Mg had 4 Te at 2.78 Å (of which 1 Te is now 3.95 Å away), and lies 1.4 Å off the site. At a charge of −2, it has 1 Cd at 2.61 Å and 3 Te at 2.85 to 2.95 Å, where Mg had 4 Te at 2.78 Å (of which 1 Te is now 3.43 Å away), and lies 0.8 Å off the site, and one Cd atom has moved 1.6 Å towards the defect's site.", "The defect's own relaxation in DD-RSH-CAM gained 0.01 eV at +2, 0.00 eV at +1, 0.00 eV at 0, 0.02 eV at −1, 0.02 eV at −2 and 0.02 eV at −3.", "At a charge of +2 the defect can capture an electron from the conduction-band bottom, which frees 1.75 eV. The atoms then move, by 3.9 amu^½ Å in mass-weighted distance, and give 0.48 eV to phonons, so the emission peaks at 1.27 eV. Of that relaxation, 0.08 eV is the correction for the cell's size, mostly for the ions' polarisation beyond it. The motion and its forces are only those within the cell. By the forces that set off that motion, the phonons' mean energy is 20 meV, and so the Huang–Rhys factor is 24. That makes the band 0.23 eV wide at half its height in the cold, and 0.38 eV at 300 K. The two states' parabolas cross 0.84 eV up, which is the classical barrier to capture without light. Any error in DD-RSH-CAM's gap passes into these energies. Stiff modes rule the phonons' mean energy, so the Huang–Rhys factor is a lower bound. This hybrid's light, as it's calculated here, wasn't checked against measurement.", "That near the conduction-band bottom, and at so high a charge, (−1/−2) may not lie in the gap at all, given the error of the correction for the cell's size. The search stops at a charge of −3, though the defect may have room for more electrons. So a level may be missing where the Fermi level is high. Runs beyond it were made, but some didn't settle or moved atoms too far out for this cell.", "The charges +1 and −1 are stable by 0.10 eV at most, which is within this method's error, so they may not all be stable."]}, "run_times": ["HSE06 single point, with a search for lower states, in our DFT code, 2 runs (48 atoms): 160 to 264 s each on 8 vCPUs (AMD EPYC, Intel Xeon).", "HSE06 relaxation, with a search for lower states, in our DFT code, 7 runs (48 atoms): 78 to 513 s each on 8 vCPUs (AMD EPYC, Intel Xeon).", "HSE06 band edges of the host in our DFT code (8 atoms): 6 s on 16 vCPUs (AMD EPYC).", "HSE06 relaxation of the host's own cell in our DFT code (8 atoms): 12 s on 8 vCPUs (Intel Xeon).", "HSE06 band edges of the host in our DFT code (8 atoms): 13 s on 8 vCPUs (Intel Xeon).", "DD-RSH-CAM single point, with a search for lower states, in our DFT code, 2 runs (48 atoms): 216 to 524 s each on 8 vCPUs (AMD EPYC, Intel Xeon).", "DD-RSH-CAM relaxation, with a search for lower states, in our DFT code, 7 runs (48 atoms): 153 to 859 s each on 8 vCPUs (AMD EPYC, Intel Xeon).", "DD-RSH-CAM band edges of the host in our DFT code (8 atoms): 9 s on 16 vCPUs (AMD EPYC).", "DD-RSH-CAM relaxation of the host's own cell in our DFT code (8 atoms): 51 s on 8 vCPUs (Intel Xeon).", "DD-RSH-CAM band edges of the host in our DFT code (8 atoms): 52 s on 8 vCPUs (Intel Xeon).", "HSE06 single point of a reference in our DFT code, 2 runs (2 atoms): 7 to 17 s each on 8 vCPUs (AMD EPYC).", "r²SCAN+rVV10 single point, with a search for lower states, in our DFT code, 5 runs (48 atoms): 56 to 181 s each on 8 vCPUs (AMD EPYC, Intel Xeon).", "r²SCAN+rVV10 single point of a reference in our DFT code, 2 runs (2 atoms): 3 to 4 s each on 8 vCPUs (AMD EPYC).", "G₀W₀ of the host in our DFT code (8 atoms): 9 s on 16 vCPUs (AMD EPYC).", "G₀W₀ of a doped supercell in our DFT code, 2 runs (48 atoms): 101 to 277 s each on 16 vCPUs (Intel Xeon)."]}